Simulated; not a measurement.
{"material": "amorphous Sr₀.₇Dy₀.₃O₁.₁₅ on 4H-SiC", "family": "amorphous insulators on GaN and silicon carbide", "design": {"channel": "4H-SiC", "host": "Sr", "guest": "Dy", "share": 0.3, "nitrogen": 0}, "what": "one periodic stack of amorphous Sr₀.₇Dy₀.₃O₁.₁₅ and 4H-SiC(0001), with two interfaces", "formula": "Dy12Sr28C120H24O58Si120", "method": "Quenched from the melt with the learned potential PET-MAD, and partly relaxed in r²SCAN (our DFT code) with the channel's inner planes held. The barriers use this stack's line-up, HSE06 edges for the channel, and dielectric-dependent PBE0 edges for the vibrating glass. The channel is two mirrored halves, whose backs are capped with hydrogen and face each other across a gap.", "check_against_measurements": {"summary": "Barriers for holes were compared with 18 photoemission values from three groups, mostly of simple oxides on GaN. A change of insulator within one group's values was 0.63 eV off, against 1.03 eV for predicting no change, but among the metal oxides alone it was hardly better than predicting no change. Barriers for electrons failed the same check (1.6 eV off, no better than no change), and oxynitrides, the interface's own dipole and the other properties are unchecked.", "properties": {"barrier for holes": {"bar": "missed, with an error in a change of 0.63 eV, where 0.5 was allowed and predicting no change gives 1.03", "least_change_taken_as_resolved": "0.65 eV"}}, "failed": {"barrier for electrons": "an error in a change of 1.63 eV, against a bar of 0.50 and 1.60 for predicting no change"}}, "known_limit": "Against 12 measured cases on GaN and SiC, ten of this method's conduction edges were within about 0.8 eV, as often high as low. MgO's was about 3 eV too low, and that of an oxide of Al and Ti 1.5 eV too high. So a change in the barrier for electrons between insulators was no better than predicting none. Where our DFT code holds a lanthanide's 4f shell in the core, it uses pslibrary's PAW files with an added f projector. That projector was set by agreement with VASP, so a repeat in VASP isn't wholly independent.", "caveats": ["The learned potential treated Dy as Y. DFT has Dy with its 4f shell in the core, so the edges leave out any 4f levels.", "By our own rule, a cell is partly crystallised if its cations' strongest Bragg peak is over half a perfect crystal's. Glassy ones have 0.15 to 0.4 of it, and some lie between.", "The hybrid's gaps of these glasses can miss those of real films by about 2 eV either way. Silica's is 9.9 eV against a measured 8.9 (Afanas'ev and Stesmans, 2000), and MgO's barriers on GaN are 2.3 eV for holes and 0.1 for electrons, against a measured 1.2 and 2.8 (Supardan and colleagues, 2019)."], "quench_ps": 13.8, "partly_crystallised": false, "strongest_bragg_peak_of_the_cations": 0.378, "barriers_ev": {"electrons": -0.789, "holes": 2.108}, "r2scan_gap_at_one_k_point_ev": 1.437, "largest_force_left_ev_angstrom": 0.082, "structure_from_learned_potential": {"lattice_angstrom": [[9.228, 5.328, 0.0], [-9.228, 5.328, 0.0], [0.0, 0.0, 48.683]], "sites_fractional": [["Si", 0.996, 0.5004, 0.5628], ["Si", 0.166, 0.8341, 0.5631], ["Si", 0.0095, 0.0041, 0.5645], ["Si", 0.1677, 0.339, 0.5646], ["Si", 0.3323, 0.6685, 0.5541], ["Si", 0.3375, 0.1809, 0.5628], ["Si", 0.5043, 0.5046, 0.5629], ["Si", 0.6617, 0.8314, 0.5651], ["Si", 0.4944, 0.0032, 0.5646], ["Si", 0.6683, 0.3326, 0.5644], ["Si", 0.8323, 0.6693, 0.5647], ["Si", 0.8331, 0.1652, 0.565], ["C", 0.1641, 0.6667, 0.5494], ["C", 0.3312, 0.0049, 0.5506], ["C", 0.1682, 0.1744, 0.5501], ["C", 0.3342, 0.5017, 0.5495], ["C", 0.4988, 0.838, 0.5503], ["C", 0.5059, 0.3393, 0.5495], ["C", 0.6678, 0.6709, 0.5501], ["C", 0.8343, 0.9989, 0.5522], ["C", 0.6659, 0.1643, 0.551], ["C", 0.832, 0.5018, 0.5504], ["C", 0.0005, 0.8337, 0.5503], ["C", 0.9985, 0.3337, 0.5509], ["Si", 0.1651, 0.6666, 0.5102], ["Si", 0.333, 0.0016, 0.5117], ["Si", 0.1663, 0.1678, 0.5116], ["Si", 0.3333, 0.4989, 0.5104], ["Si", 0.5012, 0.8354, 0.5107], ["Si", 0.5018, 0.3345, 0.5113], ["Si", 0.6678, 0.6677, 0.5116], ["Si", 0.8338, 0.9996, 0.5125], ["Si", 0.6666, 0.1664, 0.512], ["Si", 0.8322, 0.5, 0.5117], ["Si", 0.9997, 0.8336, 0.5117], ["Si", 0.9989, 0.3322, 0.5118], ["C", 0.1667, 0.5, 0.4984], ["C", 0.3333, 0.8333, 0.4984], ["C", 0.1667, 1.0, 0.4984], ["C", 0.3333, 0.3333, 0.4984], ["C", 0.5, 0.6667, 0.4984], ["C", 0.5, 0.1667, 0.4984], ["C", 0.6667, 0.5, 0.4984], ["C", 0.8333, 0.8333, 0.4984], ["C", 0.6667, 1.0, 0.4984], ["C", 0.8333, 0.3333, 0.4984], ["C", 0.0, 0.6667, 0.4984], ["C", 0.0, 0.1667, 0.4984], ["Si", 0.1667, 0.5, 0.4595], ["Si", 0.3333, 0.8333, 0.4595], ["Si", 0.1667, 1.0, 0.4595], ["Si", 0.3333, 0.3333, 0.4595], ["Si", 0.5, 0.6667, 0.4595], ["Si", 0.5, 0.1667, 0.4595], ["Si", 0.6667, 0.5, 0.4595], ["Si", 0.8333, 0.8333, 0.4595], ["Si", 0.6667, 1.0, 0.4595], ["Si", 0.8333, 0.3333, 0.4595], ["Si", 0.0, 0.6667, 0.4595], ["Si", 0.0, 0.1667, 0.4595], ["C", 0.1667, 0.6667, 0.4465], ["C", 0.3333, 0.0, 0.4465], ["C", 0.1667, 0.1667, 0.4465], ["C", 0.3333, 0.5, 0.4465], ["C", 0.5, 0.8333, 0.4465], ["C", 0.5, 0.3333, 0.4465], ["C", 0.6667, 0.6667, 0.4465], ["C", 0.8333, 0.0, 0.4465], ["C", 0.6667, 0.1667, 0.4465], ["C", 0.8333, 0.5, 0.4465], ["C", 0.0, 0.8333, 0.4465], ["C", 0.0, 0.3333, 0.4465], ["Si", 0.1667, 0.6667, 0.4077], ["Si", 0.3333, 0.0, 0.4077], ["Si", 0.1667, 0.1667, 0.4077], ["Si", 0.3333, 0.5, 0.4077], ["Si", 0.5, 0.8333, 0.4077], ["Si", 0.5, 0.3333, 0.4077], ["Si", 0.6667, 0.6667, 0.4077], ["Si", 0.8333, 0.0, 0.4077], ["Si", 0.6667, 0.1667, 0.4077], ["Si", 0.8333, 0.5, 0.4077], ["Si", 0.0, 0.8333, 0.4077], ["Si", 0.0, 0.3333, 0.4077], ["C", 1.0, 0.5, 0.3949], ["C", 0.1667, 0.8333, 0.3949], ["C", 0.0, 0.0, 0.3949], ["C", 0.1667, 0.3333, 0.3949], ["C", 0.3333, 0.6667, 0.3949], ["C", 0.3333, 0.1667, 0.3949], ["C", 0.5, 0.5, 0.3949], ["C", 0.6667, 0.8333, 0.3949], ["C", 0.5, 1.0, 0.3949], ["C", 0.6667, 0.3333, 0.3949], ["C", 0.8333, 0.6667, 0.3949], ["C", 0.8333, 0.1667, 0.3949], ["Si", 1.0, 0.5, 0.356], ["Si", 0.1667, 0.8333, 0.356], ["Si", 0.0, 0.0, 0.356], ["Si", 0.1667, 0.3333, 0.356], ["Si", 0.3333, 0.6667, 0.356], ["Si", 0.3333, 0.1667, 0.356], ["Si", 0.5, 0.5, 0.356], ["Si", 0.6667, 0.8333, 0.356], ["Si", 0.5, 1.0, 0.356], ["Si", 0.6667, 0.3333, 0.356], ["Si", 0.8333, 0.6667, 0.356], ["Si", 0.8333, 0.1667, 0.356], ["C", 0.1667, 0.6667, 0.3431], ["C", 0.3333, 0.0, 0.3431], ["C", 0.1667, 0.1667, 0.3431], ["C", 0.3333, 0.5, 0.3431], ["C", 0.5, 0.8333, 0.3431], ["C", 0.5, 0.3333, 0.3431], ["C", 0.6667, 0.6667, 0.3431], ["C", 0.8333, 0.0, 0.3431], ["C", 0.6667, 0.1667, 0.3431], ["C", 0.8333, 0.5, 0.3431], ["C", 0.0, 0.8333, 0.3431], ["C", 0.0, 0.3333, 0.3431], ["H", 0.1667, 0.6667, 0.3211], ["H", 0.3333, 0.0, 0.3211], ["H", 0.1667, 0.1667, 0.3211], ["H", 0.3333, 0.5, 0.3211], ["H", 0.5, 0.8333, 0.3211], ["H", 0.5, 0.3333, 0.3211], ["H", 0.6667, 0.6667, 0.3211], ["H", 0.8333, 0.0, 0.3211], ["H", 0.6667, 0.1667, 0.3211], ["H", 0.8333, 0.5, 0.3211], ["H", 0.0, 0.8333, 0.3211], ["H", 0.0, 0.3333, 0.3211], ["Si", 0.0046, 0.502, 0.9996], ["Si", 0.1734, 0.826, 0.9986], ["Si", 0.0021, 0.0066, 0.9995], ["Si", 0.1709, 0.3397, 0.9987], ["Si", 0.3413, 0.6668, 0.0013], ["Si", 0.3306, 0.1637, 0.9989], ["Si", 0.4998, 0.4972, 0.9993], ["Si", 0.6721, 0.8409, 0.9998], ["Si", 0.4999, 0.0008, 0.0093], ["Si", 0.6644, 0.3322, 0.9974], ["Si", 0.8343, 0.6737, 0.9979], ["Si", 0.8403, 0.171, 1.0], ["C", 0.1714, 0.6643, 0.0136], ["C", 0.332, 0.9986, 0.0135], ["C", 0.1692, 0.1712, 0.0125], ["C", 0.3368, 0.4995, 0.0135], ["C", 0.5041, 0.836, 0.0142], ["C", 0.5001, 0.3307, 0.0121], ["C", 0.6664, 0.6691, 0.0121], ["C", 0.8359, 0.0034, 0.0136], ["C", 0.6693, 0.1689, 0.0124], ["C", 0.8329, 0.5014, 0.0108], ["C", 0.0059, 0.8364, 0.0111], ["C", 0.0032, 0.3361, 0.0131], ["Si", 0.1667, 0.6657, 0.0518], ["Si", 0.3316, 0.9996, 0.0526], ["Si", 0.1672, 0.1681, 0.0512], ["Si", 0.3333, 0.4989, 0.0518], ["Si", 0.5007, 0.8328, 0.053], ["Si", 0.5001, 0.3334, 0.0511], ["Si", 0.667, 0.667, 0.0511], ["Si", 0.8344, 0.0005, 0.0518], ["Si", 0.6682, 0.1685, 0.0523], ["Si", 0.8329, 0.5006, 0.0506], ["Si", 0.0008, 0.8335, 0.0506], ["Si", 0.0013, 0.3339, 0.0515], ["C", 0.1667, 0.5, 0.0645], ["C", 0.3333, 0.8333, 0.0645], ["C", 0.1667, 1.0, 0.0645], ["C", 0.3333, 0.3333, 0.0645], ["C", 0.5, 0.6667, 0.0645], ["C", 0.5, 0.1667, 0.0645], ["C", 0.6667, 0.5, 0.0645], ["C", 0.8333, 0.8333, 0.0645], ["C", 0.6667, 1.0, 0.0645], ["C", 0.8333, 0.3333, 0.0645], ["C", 0.0, 0.6667, 0.0645], ["C", 0.0, 0.1667, 0.0645], ["Si", 0.1667, 0.5, 0.1034], ["Si", 0.3333, 0.8333, 0.1034], ["Si", 0.1667, 1.0, 0.1034], ["Si", 0.3333, 0.3333, 0.1034], ["Si", 0.5, 0.6667, 0.1034], ["Si", 0.5, 0.1667, 0.1034], ["Si", 0.6667, 0.5, 0.1034], ["Si", 0.8333, 0.8333, 0.1034], ["Si", 0.6667, 1.0, 0.1034], ["Si", 0.8333, 0.3333, 0.1034], ["Si", 0.0, 0.6667, 0.1034], ["Si", 0.0, 0.1667, 0.1034], ["C", 0.1667, 0.6667, 0.1164], ["C", 0.3333, 0.0, 0.1164], ["C", 0.1667, 0.1667, 0.1164], ["C", 0.3333, 0.5, 0.1164], ["C", 0.5, 0.8333, 0.1164], ["C", 0.5, 0.3333, 0.1164], ["C", 0.6667, 0.6667, 0.1164], ["C", 0.8333, 0.0, 0.1164], ["C", 0.6667, 0.1667, 0.1164], ["C", 0.8333, 0.5, 0.1164], ["C", 0.0, 0.8333, 0.1164], ["C", 0.0, 0.3333, 0.1164], ["Si", 0.1667, 0.6667, 0.1552], ["Si", 0.3333, 0.0, 0.1552], ["Si", 0.1667, 0.1667, 0.1552], ["Si", 0.3333, 0.5, 0.1552], ["Si", 0.5, 0.8333, 0.1552], ["Si", 0.5, 0.3333, 0.1552], ["Si", 0.6667, 0.6667, 0.1552], ["Si", 0.8333, 0.0, 0.1552], ["Si", 0.6667, 0.1667, 0.1552], ["Si", 0.8333, 0.5, 0.1552], ["Si", 0.0, 0.8333, 0.1552], ["Si", 0.0, 0.3333, 0.1552], ["C", 1.0, 0.5, 0.168], ["C", 0.1667, 0.8333, 0.168], ["C", 0.0, 0.0, 0.168], ["C", 0.1667, 0.3333, 0.168], ["C", 0.3333, 0.6667, 0.168], ["C", 0.3333, 0.1667, 0.168], ["C", 0.5, 0.5, 0.168], ["C", 0.6667, 0.8333, 0.168], ["C", 0.5, 1.0, 0.168], ["C", 0.6667, 0.3333, 0.168], ["C", 0.8333, 0.6667, 0.168], ["C", 0.8333, 0.1667, 0.168], ["Si", 1.0, 0.5, 0.2069], ["Si", 0.1667, 0.8333, 0.2069], ["Si", 0.0, 0.0, 0.2069], ["Si", 0.1667, 0.3333, 0.2069], ["Si", 0.3333, 0.6667, 0.2069], ["Si", 0.3333, 0.1667, 0.2069], ["Si", 0.5, 0.5, 0.2069], ["Si", 0.6667, 0.8333, 0.2069], ["Si", 0.5, 1.0, 0.2069], ["Si", 0.6667, 0.3333, 0.2069], ["Si", 0.8333, 0.6667, 0.2069], ["Si", 0.8333, 0.1667, 0.2069], ["C", 0.1667, 0.6667, 0.2198], ["C", 0.3333, 0.0, 0.2198], ["C", 0.1667, 0.1667, 0.2198], ["C", 0.3333, 0.5, 0.2198], ["C", 0.5, 0.8333, 0.2198], ["C", 0.5, 0.3333, 0.2198], ["C", 0.6667, 0.6667, 0.2198], ["C", 0.8333, 0.0, 0.2198], ["C", 0.6667, 0.1667, 0.2198], ["C", 0.8333, 0.5, 0.2198], ["C", 0.0, 0.8333, 0.2198], ["C", 0.0, 0.3333, 0.2198], ["H", 0.1667, 0.6667, 0.2418], ["H", 0.3333, 0.0, 0.2418], ["H", 0.1667, 0.1667, 0.2418], ["H", 0.3333, 0.5, 0.2418], ["H", 0.5, 0.8333, 0.2418], ["H", 0.5, 0.3333, 0.2418], ["H", 0.6667, 0.6667, 0.2418], ["H", 0.8333, 0.0, 0.2418], ["H", 0.6667, 0.1667, 0.2418], ["H", 0.8333, 0.5, 0.2418], ["H", 0.0, 0.8333, 0.2418], ["H", 0.0, 0.3333, 0.2418], ["Sr", 0.1033, 0.927, 0.9395], ["O", 0.429, 0.6928, 0.9125], ["O", 0.6363, 0.2178, 0.7121], ["O", 0.1459, 0.1326, 0.906], ["Sr", 0.6165, 0.4615, 0.6282], ["O", 0.6508, 0.5413, 0.9106], ["Sr", 0.6126, 0.0396, 0.9447], ["O", 0.3958, 0.7626, 0.7073], ["O", 0.6549, 0.3135, 0.9638], ["Sr", 0.8337, 0.1826, 0.6931], ["O", 0.0014, 0.7697, 0.8995], ["Sr", 0.381, 0.6074, 0.621], ["O", 0.6727, 0.3224, 0.5975], ["O", 0.2125, 0.0776, 0.7178], ["O", 0.468, 0.0485, 0.9033], ["O", 0.0023, 0.4602, 0.8016], ["Sr", 0.2266, 0.9646, 0.8764], ["Dy", 0.0817, 0.1596, 0.7371], ["O", 0.6562, 0.9918, 0.6618], ["Dy", 0.1986, 0.5699, 0.6929], ["O", 0.7349, 0.6698, 0.7156], ["O", 0.4965, 0.5116, 0.5954], ["O", 0.1002, 0.1683, 0.7819], ["O", 0.0136, 0.2418, 0.8523], ["Dy", 0.6134, 0.2253, 0.7573], ["Sr", 0.4293, 0.0165, 0.8156], ["O", 0.7168, 0.7989, 0.7821], ["O", 0.1611, 0.5577, 0.6493], ["Sr", 0.2324, 0.8709, 0.7408], ["Sr", 0.2301, 0.3536, 0.8783], ["Sr", 0.7747, 0.4831, 0.6937], ["O", 0.8577, 0.4756, 0.8595], ["O", 0.4962, 0.4863, 0.9657], ["O", 0.3239, 0.8203, 0.8533], ["O", 0.1384, 0.965, 0.655], ["O", 0.88, 0.0061, 0.7189], ["Sr", 0.6546, 0.9302, 0.7496], ["Dy", 0.6516, 0.1425, 0.6277], ["O", 0.8376, 0.1694, 0.5992], ["Sr", 0.1564, 0.5623, 0.8394], ["O", 0.8344, 0.3283, 0.6534], ["Dy", 0.0092, 0.3671, 0.6236], ["Sr", 0.9858, 0.4613, 0.7529], ["O", 0.6347, 0.8215, 0.5978], ["O", 0.8277, 0.6869, 0.9646], ["Sr", 0.8339, 0.2588, 0.8783], ["Sr", 0.3071, 0.2267, 0.674], ["O", 0.3619, 0.5056, 0.8366], ["Sr", 0.8994, 0.9969, 0.8724], ["Dy", 0.7975, 0.685, 0.7561], ["O", 0.4794, 0.9993, 0.5981], ["Sr", 0.923, 0.209, 0.8052], ["O", 0.4298, 0.4941, 0.6621], ["Dy", 0.4955, 0.8825, 0.8825], ["Dy", 0.8159, 0.6328, 0.8767], ["Sr", 0.8453, 0.5201, 0.9377], ["Sr", 0.7869, 0.4707, 0.8116], ["Dy", 0.2784, 0.023, 0.619], ["O", 0.7953, 0.1918, 0.7626], ["Sr", 0.0054, 0.6773, 0.6315], ["O", 0.9968, 0.0257, 0.9666], ["O", 0.3749, 0.6746, 0.9689], ["O", 0.8397, 0.179, 0.967], ["O", 0.0233, 0.796, 0.7682], ["O", 0.1969, 0.8145, 0.9663], ["O", 0.804, 0.6779, 0.6588], ["O", 0.6671, 0.8566, 0.9668], ["Sr", 0.4587, 0.2874, 0.9319], ["O", 0.233, 0.0604, 0.8321], ["O", 0.0975, 0.3562, 0.7164], ["Sr", 0.3289, 0.2932, 0.8096], ["O", 0.4583, 0.9871, 0.7664], ["O", 0.3482, 0.2066, 0.5954], ["O", 0.1717, 0.8204, 0.5962], ["O", 0.6667, 0.9703, 0.8511], ["Sr", 0.8371, 0.88, 0.6252], ["Sr", 0.0113, 0.9285, 0.8055], ["O", 0.8213, 0.7689, 0.8434], ["O", 0.1784, 0.3685, 0.5977], ["O", 0.1717, 0.3579, 0.9651], ["O", 0.3187, 0.1382, 0.9663], ["O", 0.0363, 0.0069, 0.5972], ["O", 0.5485, 0.2679, 0.8012], ["O", 0.0019, 0.5128, 0.596], ["O", 0.0455, 0.6324, 0.71], ["Dy", 0.9995, 0.1852, 0.9363], ["O", 0.0707, 0.3928, 0.9103], ["Sr", 0.9798, 0.8574, 0.6936], ["Sr", 0.5977, 0.719, 0.684], ["Sr", 0.4653, 0.0022, 0.6863], ["O", 0.7637, 0.4685, 0.7602], ["O", 0.4673, 0.1575, 0.6493], ["Sr", 0.5936, 0.7382, 0.8256], ["Dy", 0.2082, 0.5659, 0.9398], ["Dy", 0.5901, 0.6714, 0.9392], ["O", 0.8283, 0.6709, 0.598], ["O", 0.018, 0.5107, 0.9663], ["O", 0.7932, 0.061, 0.9107]]}, "structure_after_r2scan": {"lattice_angstrom": [[9.228, 5.328, 0.0], [-9.228, 5.328, 0.0], [0.0, 0.0, 48.683]], "sites_fractional": [["Si", 0.9948, 0.4965, 0.5625], ["Si", 0.1637, 0.8315, 0.5631], ["Si", 0.0077, 0.0021, 0.5643], ["Si", 0.1665, 0.3367, 0.564], ["Si", 0.3318, 0.6674, 0.5536], ["Si", 0.3372, 0.1784, 0.5629], ["Si", 0.5034, 0.5047, 0.5631], ["Si", 0.6613, 0.8307, 0.5645], ["Si", 0.4913, 0.9992, 0.564], ["Si", 0.6675, 0.3303, 0.5645], ["Si", 0.8311, 0.6677, 0.5639], ["Si", 0.8311, 0.1625, 0.5644], ["C", 0.1631, 0.6648, 0.5496], ["C", 0.3291, 0.0026, 0.5506], ["C", 0.168, 0.1722, 0.5503], ["C", 0.3332, 0.5004, 0.5495], ["C", 0.4981, 0.8361, 0.5497], ["C", 0.5051, 0.3384, 0.5501], ["C", 0.6665, 0.6694, 0.5499], ["C", 0.8339, 0.9977, 0.5519], ["C", 0.6641, 0.1624, 0.551], ["C", 0.8312, 0.4997, 0.5505], ["C", 0.9996, 0.8325, 0.5501], ["C", 0.9973, 0.3311, 0.5506], ["Si", 0.1649, 0.6663, 0.5101], ["Si", 0.3324, 0.0013, 0.5117], ["Si", 0.1662, 0.1673, 0.5117], ["Si", 0.3333, 0.499, 0.5103], ["Si", 0.5009, 0.8349, 0.5104], ["Si", 0.502, 0.3346, 0.5116], ["Si", 0.6675, 0.6673, 0.5116], ["Si", 0.8339, 0.9992, 0.5123], ["Si", 0.6661, 0.1661, 0.512], ["Si", 0.832, 0.4993, 0.5118], ["Si", 0.9998, 0.8336, 0.5117], ["Si", 0.9985, 0.3316, 0.5117], ["C", 0.1667, 0.5, 0.4984], ["C", 0.3333, 0.8333, 0.4984], ["C", 0.1667, 1.0, 0.4984], ["C", 0.3333, 0.3333, 0.4984], ["C", 0.5, 0.6667, 0.4984], ["C", 0.5, 0.1667, 0.4984], ["C", 0.6667, 0.5, 0.4984], ["C", 0.8333, 0.8333, 0.4984], ["C", 0.6667, 1.0, 0.4984], ["C", 0.8333, 0.3333, 0.4984], ["C", 0.0, 0.6667, 0.4984], ["C", 0.0, 0.1667, 0.4984], ["Si", 0.1667, 0.5, 0.4595], ["Si", 0.3333, 0.8333, 0.4595], ["Si", 0.1667, 1.0, 0.4595], ["Si", 0.3333, 0.3333, 0.4595], ["Si", 0.5, 0.6667, 0.4595], ["Si", 0.5, 0.1667, 0.4595], ["Si", 0.6667, 0.5, 0.4595], ["Si", 0.8333, 0.8333, 0.4595], ["Si", 0.6667, 1.0, 0.4595], ["Si", 0.8333, 0.3333, 0.4595], ["Si", 0.0, 0.6667, 0.4595], ["Si", 0.0, 0.1667, 0.4595], ["C", 0.1667, 0.6667, 0.4465], ["C", 0.3333, 0.0, 0.4465], ["C", 0.1667, 0.1667, 0.4465], ["C", 0.3333, 0.5, 0.4465], ["C", 0.5, 0.8333, 0.4465], ["C", 0.5, 0.3333, 0.4465], ["C", 0.6667, 0.6667, 0.4465], ["C", 0.8333, 0.0, 0.4465], ["C", 0.6667, 0.1667, 0.4465], ["C", 0.8333, 0.5, 0.4465], ["C", 0.0, 0.8333, 0.4465], ["C", 0.0, 0.3333, 0.4465], ["Si", 0.1667, 0.6667, 0.4077], ["Si", 0.3333, 0.0, 0.4077], ["Si", 0.1667, 0.1667, 0.4077], ["Si", 0.3333, 0.5, 0.4077], ["Si", 0.5, 0.8333, 0.4077], ["Si", 0.5, 0.3333, 0.4077], ["Si", 0.6667, 0.6667, 0.4077], ["Si", 0.8333, 0.0, 0.4077], ["Si", 0.6667, 0.1667, 0.4077], ["Si", 0.8333, 0.5, 0.4077], ["Si", 0.0, 0.8333, 0.4077], ["Si", 0.0, 0.3333, 0.4077], ["C", 1.0, 0.5, 0.3949], ["C", 0.1667, 0.8333, 0.3949], ["C", 0.0, 0.0, 0.3949], ["C", 0.1667, 0.3333, 0.3949], ["C", 0.3333, 0.6667, 0.3949], ["C", 0.3333, 0.1667, 0.3949], ["C", 0.5, 0.5, 0.3949], ["C", 0.6667, 0.8333, 0.3949], ["C", 0.5, 1.0, 0.3949], ["C", 0.6667, 0.3333, 0.3949], ["C", 0.8333, 0.6667, 0.3949], ["C", 0.8333, 0.1667, 0.3949], ["Si", 1.0, 0.5, 0.356], ["Si", 0.1667, 0.8333, 0.356], ["Si", 0.0, 0.0, 0.356], ["Si", 0.1667, 0.3333, 0.356], ["Si", 0.3333, 0.6667, 0.356], ["Si", 0.3333, 0.1667, 0.356], ["Si", 0.5, 0.5, 0.356], ["Si", 0.6667, 0.8333, 0.356], ["Si", 0.5, 1.0, 0.356], ["Si", 0.6667, 0.3333, 0.356], ["Si", 0.8333, 0.6667, 0.356], ["Si", 0.8333, 0.1667, 0.356], ["C", 0.1667, 0.6667, 0.3431], ["C", 0.3333, 0.0, 0.3431], ["C", 0.1667, 0.1667, 0.3431], ["C", 0.3333, 0.5, 0.3431], ["C", 0.5, 0.8333, 0.3431], ["C", 0.5, 0.3333, 0.3431], ["C", 0.6667, 0.6667, 0.3431], ["C", 0.8333, 0.0, 0.3431], ["C", 0.6667, 0.1667, 0.3431], ["C", 0.8333, 0.5, 0.3431], ["C", 0.0, 0.8333, 0.3431], ["C", 0.0, 0.3333, 0.3431], ["H", 0.1667, 0.6667, 0.3211], ["H", 0.3333, 0.0, 0.3211], ["H", 0.1667, 0.1667, 0.3211], ["H", 0.3333, 0.5, 0.3211], ["H", 0.5, 0.8333, 0.3211], ["H", 0.5, 0.3333, 0.3211], ["H", 0.6667, 0.6667, 0.3211], ["H", 0.8333, 0.0, 0.3211], ["H", 0.6667, 0.1667, 0.3211], ["H", 0.8333, 0.5, 0.3211], ["H", 0.0, 0.8333, 0.3211], ["H", 0.0, 0.3333, 0.3211], ["Si", 0.0083, 0.5013, 0.9992], ["Si", 0.1716, 0.8274, 0.999], ["Si", 0.9998, 0.0023, 0.9999], ["Si", 0.169, 0.3335, 0.9991], ["Si", 0.3377, 0.6694, 0.0007], ["Si", 0.3281, 0.1602, 0.9993], ["Si", 0.4981, 0.4973, 0.9992], ["Si", 0.6707, 0.8358, 1.0], ["Si", 0.4984, 0.9994, 0.0095], ["Si", 0.6604, 0.328, 0.9978], ["Si", 0.8339, 0.6692, 0.9975], ["Si", 0.836, 0.1669, 0.9992], ["C", 0.1695, 0.6649, 0.0138], ["C", 0.3314, 0.9976, 0.014], ["C", 0.167, 0.1672, 0.0129], ["C", 0.3345, 0.4998, 0.0127], ["C", 0.5037, 0.8348, 0.014], ["C", 0.4975, 0.3301, 0.0119], ["C", 0.6666, 0.6657, 0.012], ["C", 0.8337, 0.001, 0.0133], ["C", 0.668, 0.1672, 0.0126], ["C", 0.8335, 0.4983, 0.01], ["C", 0.0026, 0.8333, 0.0113], ["C", 0.0014, 0.3324, 0.0124], ["Si", 0.1664, 0.6656, 0.0518], ["Si", 0.3317, 0.9995, 0.0528], ["Si", 0.1668, 0.1675, 0.0514], ["Si", 0.3327, 0.4991, 0.0514], ["Si", 0.5005, 0.8328, 0.053], ["Si", 0.4995, 0.3333, 0.051], ["Si", 0.6672, 0.6664, 0.051], ["Si", 0.834, 0.0003, 0.0516], ["Si", 0.6678, 0.1677, 0.0524], ["Si", 0.8332, 0.5002, 0.0503], ["Si", 0.0, 0.8327, 0.0507], ["Si", 0.0008, 0.333, 0.0512], ["C", 0.1667, 0.5, 0.0645], ["C", 0.3333, 0.8333, 0.0645], ["C", 0.1667, 1.0, 0.0645], ["C", 0.3333, 0.3333, 0.0645], ["C", 0.5, 0.6667, 0.0645], ["C", 0.5, 0.1667, 0.0645], ["C", 0.6667, 0.5, 0.0645], ["C", 0.8333, 0.8333, 0.0645], ["C", 0.6667, 1.0, 0.0645], ["C", 0.8333, 0.3333, 0.0645], ["C", 0.0, 0.6667, 0.0645], ["C", 0.0, 0.1667, 0.0645], ["Si", 0.1667, 0.5, 0.1034], ["Si", 0.3333, 0.8333, 0.1034], ["Si", 0.1667, 1.0, 0.1034], ["Si", 0.3333, 0.3333, 0.1034], ["Si", 0.5, 0.6667, 0.1034], ["Si", 0.5, 0.1667, 0.1034], ["Si", 0.6667, 0.5, 0.1034], ["Si", 0.8333, 0.8333, 0.1034], ["Si", 0.6667, 1.0, 0.1034], ["Si", 0.8333, 0.3333, 0.1034], ["Si", 0.0, 0.6667, 0.1034], ["Si", 0.0, 0.1667, 0.1034], ["C", 0.1667, 0.6667, 0.1164], ["C", 0.3333, 0.0, 0.1164], ["C", 0.1667, 0.1667, 0.1164], ["C", 0.3333, 0.5, 0.1164], ["C", 0.5, 0.8333, 0.1164], ["C", 0.5, 0.3333, 0.1164], ["C", 0.6667, 0.6667, 0.1164], ["C", 0.8333, 0.0, 0.1164], ["C", 0.6667, 0.1667, 0.1164], ["C", 0.8333, 0.5, 0.1164], ["C", 0.0, 0.8333, 0.1164], ["C", 0.0, 0.3333, 0.1164], ["Si", 0.1667, 0.6667, 0.1552], ["Si", 0.3333, 0.0, 0.1552], ["Si", 0.1667, 0.1667, 0.1552], ["Si", 0.3333, 0.5, 0.1552], ["Si", 0.5, 0.8333, 0.1552], ["Si", 0.5, 0.3333, 0.1552], ["Si", 0.6667, 0.6667, 0.1552], ["Si", 0.8333, 0.0, 0.1552], ["Si", 0.6667, 0.1667, 0.1552], ["Si", 0.8333, 0.5, 0.1552], ["Si", 0.0, 0.8333, 0.1552], ["Si", 0.0, 0.3333, 0.1552], ["C", 1.0, 0.5, 0.168], ["C", 0.1667, 0.8333, 0.168], ["C", 0.0, 0.0, 0.168], ["C", 0.1667, 0.3333, 0.168], ["C", 0.3333, 0.6667, 0.168], ["C", 0.3333, 0.1667, 0.168], ["C", 0.5, 0.5, 0.168], ["C", 0.6667, 0.8333, 0.168], ["C", 0.5, 1.0, 0.168], ["C", 0.6667, 0.3333, 0.168], ["C", 0.8333, 0.6667, 0.168], ["C", 0.8333, 0.1667, 0.168], ["Si", 1.0, 0.5, 0.2069], ["Si", 0.1667, 0.8333, 0.2069], ["Si", 0.0, 0.0, 0.2069], ["Si", 0.1667, 0.3333, 0.2069], ["Si", 0.3333, 0.6667, 0.2069], ["Si", 0.3333, 0.1667, 0.2069], ["Si", 0.5, 0.5, 0.2069], ["Si", 0.6667, 0.8333, 0.2069], ["Si", 0.5, 1.0, 0.2069], ["Si", 0.6667, 0.3333, 0.2069], ["Si", 0.8333, 0.6667, 0.2069], ["Si", 0.8333, 0.1667, 0.2069], ["C", 0.1667, 0.6667, 0.2198], ["C", 0.3333, 0.0, 0.2198], ["C", 0.1667, 0.1667, 0.2198], ["C", 0.3333, 0.5, 0.2198], ["C", 0.5, 0.8333, 0.2198], ["C", 0.5, 0.3333, 0.2198], ["C", 0.6667, 0.6667, 0.2198], ["C", 0.8333, 0.0, 0.2198], ["C", 0.6667, 0.1667, 0.2198], ["C", 0.8333, 0.5, 0.2198], ["C", 0.0, 0.8333, 0.2198], ["C", 0.0, 0.3333, 0.2198], ["H", 0.1667, 0.6667, 0.2418], ["H", 0.3333, 0.0, 0.2418], ["H", 0.1667, 0.1667, 0.2418], ["H", 0.3333, 0.5, 0.2418], ["H", 0.5, 0.8333, 0.2418], ["H", 0.5, 0.3333, 0.2418], ["H", 0.6667, 0.6667, 0.2418], ["H", 0.8333, 0.0, 0.2418], ["H", 0.6667, 0.1667, 0.2418], ["H", 0.8333, 0.5, 0.2418], ["H", 0.0, 0.8333, 0.2418], ["H", 0.0, 0.3333, 0.2418], ["Sr", 0.0805, 0.9017, 0.939], ["O", 0.4372, 0.654, 0.9123], ["O", 0.6251, 0.1695, 0.7118], ["O", 0.1455, 0.1154, 0.9069], ["Sr", 0.5655, 0.4088, 0.6277], ["O", 0.6624, 0.5175, 0.9105], ["Sr", 0.5923, 0.9975, 0.9444], ["O", 0.39, 0.7268, 0.707], ["O", 0.6441, 0.3049, 0.9643], ["Sr", 0.8177, 0.1325, 0.6915], ["O", 0.991, 0.7766, 0.8935], ["Sr", 0.3727, 0.6126, 0.6199], ["O", 0.67, 0.3157, 0.5979], ["O", 0.1777, 0.0188, 0.7184], ["O", 0.4858, 0.0105, 0.8988], ["O", 0.9812, 0.4091, 0.8008], ["Sr", 0.2363, 0.9359, 0.8765], ["Dy", 0.0425, 0.0924, 0.738], ["O", 0.6373, 0.9595, 0.659], ["Dy", 0.205, 0.5226, 0.6904], ["O", 0.7153, 0.6071, 0.7143], ["O", 0.4932, 0.5145, 0.5958], ["O", 0.07, 0.1088, 0.7828], ["O", 0.9931, 0.1965, 0.8531], ["Dy", 0.599, 0.1728, 0.7571], ["Sr", 0.4118, 0.9629, 0.8147], ["O", 0.6627, 0.7207, 0.7788], ["O", 0.1506, 0.5477, 0.6487], ["Sr", 0.2057, 0.8117, 0.7395], ["Sr", 0.2122, 0.3202, 0.8781], ["Sr", 0.7715, 0.4347, 0.6916], ["O", 0.8613, 0.4357, 0.8596], ["O", 0.4945, 0.4915, 0.9651], ["O", 0.3126, 0.7707, 0.8536], ["O", 0.0982, 0.9593, 0.6547], ["O", 0.8437, 0.9419, 0.7172], ["Sr", 0.6135, 0.8661, 0.7475], ["Dy", 0.6418, 0.1197, 0.6263], ["O", 0.8324, 0.1631, 0.5986], ["Sr", 0.1259, 0.5083, 0.8398], ["O", 0.8259, 0.2932, 0.6537], ["Dy", 0.006, 0.3515, 0.6233], ["Sr", 0.9667, 0.4033, 0.7518], ["O", 0.6344, 0.8246, 0.5972], ["O", 0.8274, 0.6741, 0.9635], ["Sr", 0.8042, 0.2032, 0.8785], ["Sr", 0.2674, 0.1926, 0.6791], ["O", 0.3377, 0.4492, 0.8354], ["Sr", 0.9016, 0.9547, 0.8734], ["Dy", 0.7685, 0.6251, 0.7553], ["O", 0.4706, 0.9875, 0.5973], ["Sr", 0.8974, 0.1553, 0.8061], ["O", 0.3717, 0.4684, 0.6673], ["Dy", 0.4928, 0.8315, 0.8807], ["Dy", 0.8145, 0.5937, 0.8753], ["Sr", 0.8415, 0.4847, 0.9396], ["Sr", 0.7681, 0.4248, 0.8116], ["Dy", 0.2485, 0.0147, 0.6195], ["O", 0.7766, 0.1337, 0.7618], ["Sr", 0.9834, 0.6515, 0.6295], ["O", 0.992, 0.0137, 0.9669], ["O", 0.3646, 0.6874, 0.9682], ["O", 0.8277, 0.1681, 0.9658], ["O", 0.995, 0.7534, 0.7655], ["O", 0.1938, 0.8222, 0.9668], ["O", 0.7766, 0.6355, 0.6578], ["O", 0.6654, 0.8409, 0.9667], ["Sr", 0.4465, 0.2882, 0.9343], ["O", 0.2159, 0.0056, 0.8313], ["O", 0.0869, 0.2874, 0.713], ["Sr", 0.3063, 0.2375, 0.8088], ["O", 0.4343, 0.9355, 0.7656], ["O", 0.3501, 0.2024, 0.596], ["O", 0.1638, 0.8154, 0.5965], ["O", 0.6619, 0.9173, 0.8492], ["Sr", 0.8299, 0.8639, 0.6251], ["Sr", 0.9927, 0.8719, 0.8055], ["O", 0.7935, 0.6895, 0.8383], ["O", 0.1778, 0.3644, 0.5972], ["O", 0.1713, 0.3396, 0.965], ["O", 0.3121, 0.1317, 0.9669], ["O", 0.0341, 0.0047, 0.5973], ["O", 0.5328, 0.2139, 0.8013], ["O", 0.9989, 0.4996, 0.5959], ["O", 0.0381, 0.5732, 0.7109], ["Dy", 0.9876, 0.1624, 0.9365], ["O", 0.0567, 0.3651, 0.9105], ["Sr", 0.9541, 0.8105, 0.6933], ["Sr", 0.5877, 0.6786, 0.6842], ["Sr", 0.4496, 0.9668, 0.6846], ["O", 0.7464, 0.4136, 0.7606], ["O", 0.4433, 0.1345, 0.65], ["Sr", 0.5692, 0.6767, 0.8241], ["Dy", 0.2177, 0.5315, 0.9402], ["Dy", 0.621, 0.6664, 0.9381], ["O", 0.827, 0.6703, 0.597], ["O", 0.0333, 0.5087, 0.9659], ["O", 0.7885, 0.0123, 0.911]]}, "definitions": "The barrier for holes is the channel's valence edge less the insulator's, and that for electrons is the insulator's conduction edge less the channel's. By our own rule, the glass's valence edge passes over one filled level for every 20 anions, which in oxides usually puts it 0.2 to 0.7 eV under the highest, and with nitrogen can put it further. Its conduction edge passes over up to as many empty levels that are spread over fewer than ten atoms.", "run_times": ["r²SCAN and HSE06 on the channel's crystal in our DFT code (8 atoms): 8 s on 16 vCPUs (Intel Xeon).", "melt, quench and vibrations of the glass with PET-MAD, 6 runs (99 atoms): 1,023 to 1,718 s each on 4 vCPUs (AMD EPYC, Intel Xeon).", "r²SCAN relaxation of the glass in our DFT code, 6 runs (99 atoms): 193 to 732 s each on 16 vCPUs (Intel Xeon).", "levels of the glass in our DFT code, once with HSE06 and twice with dielectric-dependent PBE0, 6 runs (99 atoms): 386 to 774 s each on 16 vCPUs (Intel Xeon).", "melt and quench of the insulator on the channel with PET-MAD, 10 runs (266 atoms): 565 to 1,696 s each on 16 vCPUs (AMD EPYC, Intel Xeon).", "r²SCAN relaxation of the stack in our DFT code, 10 runs (362 atoms): 234 to 939 s each on 16 vCPUs (AMD EPYC, Intel Xeon)."]}